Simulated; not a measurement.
{"formula": "Zr2ON2", "space_group": "P1", "property": "refractive index and optical absorption", "method": {"name": "r²SCAN by independent particles, moved to HSE06's gap, without excitons, local fields, phonons or spin–orbit coupling", "program": "dft", "known_error": "In our tests on 54 crystals with direct gaps over 1.2 eV, it missed the refractive index measured below the gap by 3% on average, while Abbe numbers were about a quarter too high, and absorption near the edge was often only half the measured."}, "notes": ["The onsets share the error of HSE06's gap. In our tests on 150 semiconductors to which it gave 1 to 4 eV, HSE06 missed the measured gap by 0.3 eV on average, and was up to about 1 eV too narrow in ionic ones.", "The remaining notes are on the crystal's structure and ground state.", "The gap in r²SCAN is typically 20 to 30% too narrow, by our tests."], "values": {"refractive_index_at_long_wavelengths": 2.57, "electronic_permittivity": 6.59, "refractive_index_at_589_nm": 2.7, "refractive_index_at_589_nm_by_polarisation": {"at 47° from a": 2.67, "at 38° from c": 2.7, "at 29° from b": 2.73}, "birefringence_at_long_wavelengths": 0.047, "birefringence_at_589_nm": 0.056, "abbe_number": 15, "onset_of_direct_absorption_at_1_per_μm_eV": 3.21, "onset_above_band_gap_eV": 0.56, "onset_of_direct_absorption_at_10_per_μm_eV": 3.84, "direct_absorption_at_589_nm_per_μm": 0, "efficiency_of_an_ideal_solar_cell_0.5_μm_thick_by_direct_absorption_percent": 3.2}, "structure": {"cell": {"a": 8.784, "b": 8.788, "c": 8.79, "alpha": 109.63, "beta": 109.41, "gamma": 109.35}, "sites": [["Zr", "1a", 0, 0, 0], ["Zr", "1a", 0.0012, 0.4944, 0.5106], ["Zr", "1a", 0.0302, 0.2719, 0.8198], ["Zr", "1a", 0.21, 0.2385, 0.5383], ["Zr", "1a", 0.2387, 0.0142, 0.7858], ["Zr", "1a", 0.2442, 0.5279, 0.2992], ["Zr", "1a", 0.2882, 0.8159, 0.0389], ["Zr", "1a", 0.4627, 0.7696, 0.749], ["Zr", "1a", 0.4892, 0.0564, 0.5672], ["Zr", "1a", 0.5119, 0.5708, 0.0764], ["Zr", "1a", 0.529, 0.2729, 0.3287], ["Zr", "1a", 0.7157, 0.7443, 0.5426], ["Zr", "1a", 0.7391, 0.5291, 0.7797], ["Zr", "1a", 0.7413, 0.0186, 0.2923], ["Zr", "1a", 0.7876, 0.3154, 0.0439], ["Zr", "1a", 0.9616, 0.7697, 0.2564], ["O", "1a", 0.0242, 0.7512, 0.0315], ["O", "1a", 0.2342, 0.5567, 0.0456], ["O", "1a", 0.2908, 0.3005, 0.824], ["O", "1a", 0.4725, 0.4809, 0.2714], ["O", "1a", 0.5227, 0.0641, 0.8366], ["O", "1a", 0.7342, 0.2477, 0.2363], ["O", "1a", 0.7813, 0.2852, 0.7797], ["O", "1a", 0.9894, 0.0372, 0.2551], ["N", "1a", 0.0071, 0.2542, 0.0601], ["N", "1a", 0.0186, 0.5684, 0.2999], ["N", "1a", 0.2052, 0.7559, 0.7557], ["N", "1a", 0.2159, 0.9833, 0.5178], ["N", "1a", 0.2618, 0.49, 0.5256], ["N", "1a", 0.2816, 0.0721, 0.0606], ["N", "1a", 0.4769, 0.3012, 0.5524], ["N", "1a", 0.4851, 0.7976, 0.5154], ["N", "1a", 0.5129, 0.0191, 0.324], ["N", "1a", 0.5205, 0.7866, 0.0185], ["N", "1a", 0.7003, 0.5104, 0.012], ["N", "1a", 0.72, 0.7672, 0.8053], ["N", "1a", 0.7611, 0.7989, 0.3323], ["N", "1a", 0.7878, 0.5335, 0.556], ["N", "1a", 0.974, 0.2637, 0.5613], ["N", "1a", 0.9777, 0.9957, 0.742]], "relaxed_in": "r²SCAN", "starting_structure": "a calculated one from the Materials Project"}, "ground_state": {"method": "r²SCAN", "program": "dft", "energy_above_hull_meV_per_atom": 0, "magnetic_order": "none"}, "notes_on_the_results": {"notes": ["Every transition is moved up by 0.71 eV, which makes the least direct gap 2.88 eV, as in HSE06. The band gap in HSE06 is 2.65 eV, and without phonons nothing is absorbed between the two.", "The transition across r²SCAN's least direct gap, at Γ, is weak: its Kane energy 2|p|²/m is 0.02 eV, as a mean over polarisations. The first transition at that point whose mean Kane energy is 1 eV or more lies 1.37 eV higher.", "Direct absorption that is under 1 per μm, but can still matter in a thick piece, begins at the least direct gap of 2.88 eV.", "Some polarisation reaches 1 per μm at 2.99 eV, and at 3.35 eV all of them do, a spread of 0.36 eV. The first polarisation lies at 43° from b and the last at 50° from c, 85° apart.", "Up to 10 eV, the mean ε₂, smoothed, has a peak of 7.8 at 6.5 eV.", "Sunlight (AM1.5G) offers 4.5 mA/cm² above the band gap of 2.65 eV, of which a film 500 nm thick on a mirror, with no reflection at its front, absorbs 1.5 by direct transitions. With only the radiative loss of a perfect absorber with that gap, a film's efficiency would be 3.2%."]}, "run_times": {"this_property": ["HSE06 single point with band energies (40 atoms, 3×3×3 k-mesh, bands at 8 k-points): 96 s on 32 vCPUs (AMD EPYC).", "r²SCAN single point with independent-particle optics, 2 runs (40 atoms, 48 k-points): 62 s (1 k-point for the optics, 136 empty bands) and 34 min (194 empty bands) on 16 vCPUs (AMD EPYC).", "Together these used 10 vCPU-hours."]}}